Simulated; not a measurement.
{"formula": "GaSbO4", "space_group": "I4_1md", "property": "Raman spectrum", "method": {"name": "harmonic modes at Γ, from force constants, Born charges and Raman tensors by perturbation theory in r²SCAN, with Placzek's formula for a powder's areas at 532 nm and 300 K, off resonance", "program": "The DFT code, with our own scripts for the modes, their symmetries and their areas", "known_error": "In our tests on 40 insulators, half of 110 measured Raman lines were met within 1.4%, and nine in ten within 7%; the line of largest area was the one that is measured strongest in 8 of 10 crystals (whose spectra we took from memory), and no efficiency was set against a measured one."}, "notes": ["Strongest means of largest area. Widths aren't calculated, and a narrow line may stand taller.", "Only a few kinds of bond are examined in naming a mode's motion, so it may also stretch others.", "Polar modes are given at their transverse frequencies, with only the Raman area that is scattered within about 15 cm⁻¹ of those. Their longitudinal and oblique waves scatter at other frequencies, and are left out of the lines, the total and the shares.", "Stability away from Γ wasn't calculated.", "The values leave out spin–orbit coupling.", "The remaining notes are on the crystal's structure and ground state.", "The gap in r²SCAN is typically 20 to 30% too narrow, by our tests."], "caution": "Some of these results are doubtful; see the notes after them.", "structure": {"cell": {"a": 6.509, "c": 6.091}, "sites": [["Ga", "4a", 0, 0, 0], ["Sb", "4a", 0, 0, 0.4858], ["O", "8b", 0, 0.1917, 0.7418], ["O", "8b", 0, 0.1976, 0.2445]], "relaxed_in": "r²SCAN", "starting_structure": "a calculated one from the Open Quantum Materials Database"}, "values": {"lines_allowed_by_symmetry": 22, "strongest_line_cm-1": 667, "strongest_line_percent_of_area": 36, "strongest_line_efficiency_1e-9_per_cm_per_sr": 83, "total_efficiency_1e-9_per_cm_per_sr": 230, "lines": [{"frequency_cm-1": 131, "symmetry": "E", "area_percent_of_strongest": 12, "kinetic_energy_and_motion": "Ga 44%, Sb 35%, O 21%"}, {"frequency_cm-1": 136, "symmetry": "B2", "area_percent_of_strongest": 4, "kinetic_energy_and_motion": "O 100%"}, {"frequency_cm-1": 171, "symmetry": "B1", "area_percent_of_strongest": "<1", "kinetic_energy_and_motion": "Sb 50%, Ga 43%"}, {"frequency_cm-1": 216, "symmetry": "E", "area_percent_of_strongest": 6, "kinetic_energy_and_motion": "Ga 58%, Sb 35%"}, {"frequency_cm-1": 259, "symmetry": "E", "area_percent_of_strongest": 3, "kinetic_energy_and_motion": "O 64%, Ga 34%"}, {"frequency_cm-1": 278, "symmetry": "B2", "area_percent_of_strongest": 5, "kinetic_energy_and_motion": "O 100%"}, {"frequency_cm-1": 286, "symmetry": "E", "area_percent_of_strongest": "<1", "kinetic_energy_and_motion": "O 78%, Sb 16%"}, {"frequency_cm-1": 313, "symmetry": "E", "area_percent_of_strongest": 4, "kinetic_energy_and_motion": "Sb 52%, Ga 26%, O 23%"}, {"frequency_cm-1": 332, "symmetry": "A1", "area_percent_of_strongest": 2, "kinetic_energy_and_motion": "Ga 70%, Sb 24%"}, {"frequency_cm-1": 346, "symmetry": "B1", "area_percent_of_strongest": 1, "kinetic_energy_and_motion": "Ga 56%, Sb 42%"}, {"frequency_cm-1": 460, "symmetry": "E", "area_percent_of_strongest": 5, "kinetic_energy_and_motion": "O 96%; stretches Ga–O"}, {"frequency_cm-1": 470, "symmetry": "A1", "area_percent_of_strongest": "<1", "kinetic_energy_and_motion": "O 77%, Sb 21%; stretches Ga–O"}, {"frequency_cm-1": 517, "symmetry": "A1", "area_percent_of_strongest": 48, "kinetic_energy_and_motion": "O 94%; stretches Ga–O and Sb–O"}, {"frequency_cm-1": 532, "symmetry": "B1", "area_percent_of_strongest": 4, "kinetic_energy_and_motion": "O 99%; stretches Ga–O"}, {"frequency_cm-1": 560, "symmetry": "E", "area_percent_of_strongest": 5, "kinetic_energy_and_motion": "O 97%; stretches Ga–O"}, {"frequency_cm-1": 594, "symmetry": "E", "area_percent_of_strongest": 3, "kinetic_energy_and_motion": "O 98%; stretches Sb–O"}, {"frequency_cm-1": 595, "symmetry": "B1", "area_percent_of_strongest": "<1", "kinetic_energy_and_motion": "O 92%; stretches Sb–O and Ga–O"}, {"frequency_cm-1": 651, "symmetry": "E", "area_percent_of_strongest": 3, "kinetic_energy_and_motion": "O 92%; stretches Sb–O"}, {"frequency_cm-1": 667, "symmetry": "A1", "area_percent_of_strongest": 100, "kinetic_energy_and_motion": "O 100%; stretches Sb–O"}, {"frequency_cm-1": 744, "symmetry": "B1", "area_percent_of_strongest": "<1", "kinetic_energy_and_motion": "O 98%; stretches Ga–O and Sb–O"}, {"frequency_cm-1": 757, "symmetry": "A1", "area_percent_of_strongest": 64, "kinetic_energy_and_motion": "O 98%; stretches Sb–O and Ga–O"}, {"frequency_cm-1": 800, "symmetry": "B1", "area_percent_of_strongest": 11, "kinetic_energy_and_motion": "O 100%; stretches Sb–O"}], "optical_modes_by_where_symmetry_allows_them": {"Raman": "6B1 + 2B2", "Raman and infrared": "5A1 + 9E", "neither Raman nor infrared": "2A2"}, "mean_electronic_permittivity": 4.08}, "ground_state": {"method": "r²SCAN", "program": "dft", "energy_above_hull_meV_per_atom": 0, "magnetic_order": "none"}, "notes_on_the_results": {"notes": ["In the vibration at 667 cm⁻¹, with the largest move of an atom taken as 0.1 Å, the first-order changes of length include −0.07 to +0.10 Å for Sb–O (1.95 to 2.01 Å long, and changing most at 2.01) and −0.05 to +0.06 Å for Ga–O (1.97 to 2.01 Å long, and changing most at 1.97).", "For the three strongest lines, the sites with at least 15% of the kinetic energy are: O1 (70%) and O2 (30%) in the A1 line at 667 cm⁻¹; O2 (62%) and O1 (36%) in the A1 line at 757 cm⁻¹; O1 (59%) and O2 (35%) in the A1 line at 517 cm⁻¹. An element's sites are numbered in the structure's order.", "With a least direct gap of only 1.73 eV in r²SCAN, the Raman strengths are rough, and in our test a gap of 1.2 eV gave ZnO the wrong strongest line. They grow fast as a gap narrows, so any error in the gap shows in them, and a laser of 2.33 eV that is near the real gap, or above it, gives other strengths, by resonance."]}, "run_times": {"this_property": ["r²SCAN DFPT Γ-point phonons, permittivity and Born charges with their ground state (12 atoms, 5×5×5 k-mesh, further k-points of its own for the field's response): 25 s on 16 vCPUs (AMD EPYC).", "r²SCAN DFPT Raman tensors and χ⁽²⁾ with their ground state (12 atoms, 4×4×4 k-mesh, 7×7×7 k-mesh for the density and further k-points of its own for the field's response): 72 s on 16 vCPUs (AMD EPYC).", "Together these used 26 vCPU-minutes."]}}